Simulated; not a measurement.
{"formula": "BaNbF6", "space_group": "C2/m", "property": "electronic permittivity and Born charges", "method": {"name": "HSE06 perturbation theory, with the ions held, on the structure from r²SCAN, in its magnetic order", "program": "dft", "known_error": "In our tests of HSE06 on 15 magnetic insulators, beside four in which it gave no value or didn't finish, the electronic permittivity was typically 6% from the measured one, and no crystal's mean error was much over 10%, except in two compounds of Eu, whose values were 20 and 51% too high, but no tested crystal had a moment on a 4d or 5d metal."}, "notes": ["The indices and the reflectance, at normal incidence, hold well below the gap and above the vibrations, and the polarisability is by Clausius and Mossotti's relation. A single permittivity is a mean over directions, and the single index and the reflectance follow from the mean electronic permittivity. The principal indices are listed lowest first, and the birefringence is their spread.", "Tensors have x along a and y in the plane of a and b, and a Born tensor is that of the atom at its site's listed position, with a row for each direction of the field. An element's sites are numbered in the structure's order.", "The remaining notes are on the crystal's structure and ground state.", "r²SCAN can choose the wrong magnetic order, or give one to a crystal that really has none."], "caution": "Some of these results are doubtful; see the notes after them.", "values": {"electronic_permittivity": 2.37, "refractive_index": 1.54, "principal_refractive_indices": [1.528, 1.53, 1.563], "birefringence": 0.035, "reflectance_below_the_gap": 0.045, "electronic_polarisability_Å3_per_formula_unit": 9.11, "electronic_permittivity_tensor": [[2.39, 0, 0.05], [0, 2.34, 0], [0.05, 0, 2.38]], "born_charges_e": [{"site": "Ba", "mean": 2.79, "tensor": [[2.71, 0, -0.03], [0, 2.8, 0], [-0.09, 0, 2.87]]}, {"site": "Nb", "mean": 4.43, "tensor": [[4.56, 0, 0.5], [0, 4.48, 0], [0.58, 0, 4.25]]}, {"site": "F1", "mean": -1.21, "tensor": [[-2.01, 0, 0.21], [0, -0.68, 0], [0.27, 0, -0.96]]}, {"site": "F2", "mean": -1.2, "tensor": [[-0.81, 0.05, -0.22], [0.07, -1.48, 0.65], [-0.26, 0.69, -1.3]]}]}, "structure": {"cell": {"a": 6.718, "b": 7.646, "c": 4.822, "beta": 100.92}, "sites": [["Ba", "2a", 0, 0, 0], ["Nb", "2d", 0, 0.5, 0.5], ["F", "4i", 0.2131, 0, 0.5624], ["F", "8j", 0.1041, 0.317, 0.7775]], "relaxed_in": "r²SCAN", "starting_structure": "a calculated one from the Open Quantum Materials Database"}, "ground_state": {"method": "r²SCAN", "program": "dft", "energy_above_hull_meV_per_atom": 39, "magnetic_order": "ferromagnetic", "kind_of_order_is_decided_in_this_method": false}, "notes_on_the_results": {"notes": ["Where the gap without exact exchange is narrow or closed, as it is here, HSE06's electronic permittivity can be far off.", "The structure's stability wasn't tested in HSE06. In r²SCAN a vibration at Γ is imaginary, at 49i cm⁻¹.", "The remaining notes are on the crystal's structure and ground state.", "The magnetic order is undecided, since the lowest states are too close to rank with confidence.", "The gap depends on the order: in r²SCAN and on the same k-points, another state, with opposed spins and no net moment, has a gap that is 0.09 eV wider.", "Without a U, the gap in r²SCAN of a compound with moments on an open d shell can be several times too narrow."]}, "run_times": {"this_property": ["HSE06 single point (8 atoms, 75 k-points, spin-polarised): 31 s on 16 vCPUs (AMD EPYC).", "HSE06 DFPT permittivity and Born charges with their ground state (8 atoms, 75 k-points, further k-points of its own for the field's response, spin-polarised): 2.4 min on 32 vCPUs (AMD EPYC).", "Together these used 86 vCPU-minutes."]}}